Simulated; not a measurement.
{"formula": "LaY2Ni9", "space_group": "R-3m", "property": "orbital make-up of the electronic states", "method": {"name": "r²SCAN, with Löwdin's projections of the states", "program": "our DFT code", "known_error": "In our tests on 61 crystals, our DFT code and VASP agreed within 0.05 eV on a centre and 1 point on a share nine times in ten, but another choice of orbitals often changes a share by 10 to 60% of itself, and typically moves a centre by 0.1 eV, or by 0.3 for an early metal's d and 0.7 for a metal's p."}, "notes": ["Our DFT code projects the states on free atoms' orbitals, made orthogonal by Löwdin's method, and our own script averages over energy, so counts and shares are approximate.", "A shell's centre is the mean energy of the middle 80% of its filled states, over all its element's atoms, and its marks are the means around their 10% and 90% points. Its count includes its share of the bonds, so a formally empty shell has one too.", "Energies are from the Fermi level, and states are counted down to −12 eV, or −17 for La 5d and Y 4d. A shell may have gaps between its marks, so its centre is a mean and needn't be a level. Weight in a distant band can pull a mark far out, and the centre too.", "Densities of states are of both spins, and are converged to about 5%, except beside narrow peaks and in dips. Those at the Fermi level are averaged over about 0.1 eV, so beside a steep edge they take in its tail.", "The rest of the states lies in shells that aren't named, such as most elements' outer s, or in no orbital, as between the atoms. Most metals' empty p shells aren't projected on, so their neighbours' counts and shares take in part of that weight.", "The d shells of La and Y are wide enough to take in part of the neighbours' states, so their weight in the filled states and at the Fermi level can be too high.", "The f shell of La is empty in the free atom, so its count is mixed in from other states, and its weight in the filled states and at the Fermi level depends much on the projection."], "caution": "The crystal's structure or ground state is in some doubt; see the notes after the results.", "values": {"filled_shells": {"La 5d": {"electrons_per_atom": 2.6, "centre_eV": -2.89, "lower_mark_eV": -5.0, "upper_mark_eV": -0.7}, "La 4f": {"electrons_per_atom": 0.3, "centre_eV": -1.91, "lower_mark_eV": -3.5, "upper_mark_eV": -0.5}, "Y 4d": {"electrons_per_atom": 2.3, "centre_eV": -2.62, "lower_mark_eV": -4.7, "upper_mark_eV": -0.8}, "Ni 3d": {"electrons_per_atom": 8.8, "centre_eV": -1.91, "lower_mark_eV": -3.3, "upper_mark_eV": -0.7}}, "states_at_the_fermi_level_per_eV_per_atom": 0.81, "mean_states_per_eV_per_atom_in_ranges_from_the_fermi_level": {"−1.5 to 0 eV": 1.85, "−0.3 to 0 eV": 0.75, "0 to 0.3 eV": 0.77, "0 to 1.5 eV": 0.64}, "shares_at_the_fermi_level_percent": {"Ni 3d": 71, "Y 4d": 9, "La 5d": 4, "La 4f": 1, "the rest": 16}, "states_at_the_fermi_level_per_eV_per_atom_of_its_element": {"La 5d": 0.43, "La 4f": 0.06, "Y 4d": 0.42, "Ni 3d": 0.76}}, "structure": {"cell": {"a": 4.987, "c": 24.167}, "sites": [["La", "3a", 0, 0, 0], ["Y", "6c", 0, 0, 0.1398], ["Ni", "3b", 0, 0, 0.5], ["Ni", "6c", 0, 0, 0.333], ["Ni", "18h", 0.1661, 0.8339, 0.2505]], "relaxed_in": "r²SCAN", "starting_structure": "a calculated one from the Open Quantum Materials Database"}, "ground_state": {"method": "r²SCAN", "program": "our DFT code", "energy_above_hull_meV_per_atom": 5, "magnetic_order": "ferromagnetic"}, "notes_on_the_results": {"notes": ["Within 1.5 eV of the Fermi level the density of states, per eV and atom and averaged over about 0.1 eV, is highest (3.04) at −1.05 eV. Within 1.5 eV of the Fermi level it is lowest (0.41) at +0.40 eV.", "The remaining notes are on the crystal's structure and ground state.", "DFT often gives a metal weak moments that the real one lacks, so this one's may not be real."]}, "run_times": {"this_property": ["Our DFT code, r²SCAN single point with density of states (12 atoms, 8×8×8 k-mesh, 16×16×16 k-mesh for the density of states, spin-polarised): 88 s on 16 vCPUs (AMD EPYC)."]}}